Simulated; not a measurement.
{"formula": "Hf2Ti4Ge3C3", "space_group": "C2/c", "property": "electric field gradients and quadrupole couplings", "method": {"name": "r²SCAN", "program": "dft", "known_error": "In our tests on 74 crystals, 83 quadrupole couplings of various elements lay typically 10% from the measured ones, and within 25% four times in five, though small ones can be far off."}, "notes": ["The gradients are for atoms at rest. Vzz is the tensor's principal value of largest size. A coupling is the size of eQVzz/h, for the isotope's tabulated quadrupole moment Q (Stone, IAEA, INDC(NDS)-0833, 2021). A site's number counts its element's sites in the structure's order.", "Spin–orbit coupling is left out, which can move the gradients at and beside Hf. In our tests it moved some heavy elements' by next to nothing, and Bi's in Bi₂Se₃ by over half."], "caution": "Some of these results are doubtful; see the notes after them.", "structure": {"cell": {"a": 9.482, "b": 5.472, "c": 13.428, "beta": 103.7}, "sites": [["Hf", "8f", 0.0493, 0.0827, 0.9009], ["Ti", "8f", 0.1124, 0.4156, 0.0863], ["Ti", "8f", 0.2213, 0.4171, 0.4137], ["Ge", "4e", 0, 0.5408, 0.25], ["Ge", "8f", 0.1888, 0.1041, 0.2505], ["C", "4c", 0.25, 0.25, 0], ["C", "8f", 0.0845, 0.2534, 0.5]], "relaxed_in": "r²SCAN", "starting_structure": "a calculated one from the Open Quantum Materials Database"}, "values": {"sites": {"Hf": {"Vzz_1e21_V_per_m2": -0.95, "asymmetry": 0.92, "isotope": "177Hf", "quadrupole_coupling_size_MHz": 77.7, "highest_NQR_line_MHz": 15.1}, "Ti1": {"Vzz_1e21_V_per_m2": 1.28, "asymmetry": 0.2, "Vzz_axis": "at 63° to its shortest bond (to C)", "isotope": "49Ti", "quadrupole_coupling_size_MHz": 7.65, "highest_NQR_line_MHz": 1.63}, "Ti2": {"Vzz_1e21_V_per_m2": 1.3, "asymmetry": 0.19, "Vzz_axis": "at 65° to its shortest bond (to C)", "isotope": "49Ti", "quadrupole_coupling_size_MHz": 7.79, "highest_NQR_line_MHz": 1.66}, "Ge1": {"Vzz_1e21_V_per_m2": -19.9, "asymmetry": 0.18, "isotope": "73Ge", "quadrupole_coupling_size_MHz": 94.5, "highest_NQR_line_MHz": 15.7}, "Ge2": {"Vzz_1e21_V_per_m2": -19.7, "asymmetry": 0.17, "isotope": "73Ge", "quadrupole_coupling_size_MHz": 93.4, "highest_NQR_line_MHz": 15.5}, "C1": {"Vzz_1e21_V_per_m2": 0.19, "asymmetry": 0.15}, "C2": {"Vzz_1e21_V_per_m2": 0.18, "asymmetry": 0.28}}}, "ground_state": {"method": "r²SCAN", "program": "dft", "energy_above_hull_meV_per_atom": 19, "magnetic_order": "none"}, "notes_on_the_results": {"notes": ["At Hf, Ge1, Ge2, C1 and C2, a coarser mesh of k-points may change the gradient by up to a quarter, or by 0.04 × 10²¹ V/m² where it is small.", "Where the asymmetry is near 1, Vzz's sign and axis say little."]}, "run_times": {"this_property": ["r²SCAN single point with electric field gradients, 2 runs (24 atoms): 37 s (288 k-points) and 56 s (576 k-points) on 16 vCPUs (Intel Xeon)."]}}